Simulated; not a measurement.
{"property": "capture of carriers at a defect's level", "host": "cubic BN", "formula": "BN", "space_group": "F-43m", "defect": "Mn on a site of B", "symbol": "Mn_B", "level": "(0/-1)", "series": ["Capture at the levels of Mn_B in cubic BN", "Capture at the (0/-1) level of Mn_B in cubic BN, alone and with a neighbouring defect", "Capture at the (0/-1) level of defects on a site of B in cubic BN", "Capture at the (0/-1) level of Mn on a cation's site, in several hosts"], "method": "Every value is calculated by DFT, and not measured, in our plane-wave PAW DFT code. Each is under its method's name: the screened hybrid HSE06; DD-r²SCAN, which is r²SCAN with a share of 1/ε∞ = 0.224 of unscreened exact exchange; the middle-range hybrid HISS; or plain r²SCAN, whose gap is too narrow. The cell has 216 sites, on r²SCAN's lattice, with one mean-value k-point and smooth cutoffs centred on 480 eV (HSE06 and HISS) and 510 eV (DD-r²SCAN and r²SCAN). Each charge's start came from a search of many sites, shapes and spins in r²SCAN and HSE06. HSE06 relaxed those starts. To find two states that a downhill path joins, one charge's structure is then given the other charge and relaxed. Each method relaxed both states at those spins, and followed each along the line through the minima, with closed shells kept unpolarised. Lower electronic states were searched for at both minima's structures, and not at the other points. The points take a looser SCF tolerance than the default, which moved a test's energy by under 0.2 meV. Where the carrier leaves its orbital on the defect, the difference of the two curves is extended as a straight line. Levels have Kumagai and Oba's correction (Phys. Rev. B 89, 195205), and count from that method's own band edges. The ions beyond the cell are added, as a second vibration that a point charge displaces, to the relaxation energies, Huang–Rhys factors, light, barriers and cross-sections. Cross-sections follow Alkauskas, Yan and Van de Walle (Phys. Rev. B 90, 075202), on each method's anharmonic curves. All take HSE06's electron–phonon coupling with the bands within 26 meV of the edge, uncorrected for the cell's charge, and a point charge's Sommerfeld factor at HSE06's harmonic mean mass. That analysis is by our own code. There is no spin–orbit coupling, dispersion term, vibrational entropy or narrowing of the gap by vibrations.", "lab_check": {"result": "This kind missed most of the marks that were set before it was compared with measurements. Only its levels passed. The figures are HSE06's, mostly for Si, Ge and GaN, and no gate oxide or silicon nitride was checked.", "levels": "Passed in HSE06 and DD-r²SCAN, and missed in the other two. 55 of 57 were found, and missed by 0.13 eV on average (10% of the gap), and by up to 0.67. DD-r²SCAN's missed by 0.13, HISS's by 0.18 and r²SCAN's by 0.28. Differences within a host missed by 0.14 eV, which is 90% of their mean size, though those over 0.2 eV had the right sign in 93% of pairs. The only three in oxides (Ga₂O₃ and ZnO) were all about 0.4 eV too shallow (34 to 71% of their depth). HSE06's gaps of GaN and AlN are 8% too narrow, and the other hybrids' 5 to 16% too wide. Oxides' gaps may be further off.", "relaxation_energies": "Missed. 20 were too large by 0.17 eV on average (53% of the measured mean), as an offset and not a factor, and the other hybrids' were larger still. In GaN about 0.07 eV of that comes from how the measured ones are defined. Changes within a host were good to 28%, and those over 0.1 eV had the right sign in 96% of pairs. Ten phonon energies were 37% too low, largely as they leave out the ions beyond the cell.", "light": "Missed. All 16 energies were too low, by 0.45 eV on average (17%; DD-r²SCAN's missed by 12% and HISS's by 11%) and by up to 1.3 in ZnO, though changes over 0.2 eV within a host all had the right sign. Ten widths in GaN were within 11% on average, but their order was unreliable.", "cross_sections": "Missed badly. 30 of 44 got a value. The 16 that release under three times their relaxation energy were off by a median factor of 10, and by up to 10⁵. The other 14 were off by a median factor of about 6,000, and by up to 10¹⁰ or more, nearly all too low, as were all 7 at attractive centres.", "barriers": "Missed. The cross-sections' own had a value for only 11, which missed by 0.02 eV on average, or as much as their size. Of the 16 classical barriers on the curves, 8 were under 0.1 eV, and the rest were 0.12 to 2.3 eV. So a high barrier or a small cross-section here doesn't show that the real capture is slow."}, "known_error": "A random sample, of 69 levels of 25 defects, was repeated in HSE06 in a cell about twice as large, at one k-point. In gaps over 2 eV the levels moved by 0.3% of the gap on average, the relaxation energies by 1.5% of their mean and the barriers by 5% of theirs. In narrower gaps those were 1.3%, 7% and 27%, the last mostly in a few cases. Cross-sections typically moved under twofold, but at worst by over 10⁵ (in Ge). By the later, fuller set of those repeats, about one in nine distances between the minima, and one in seven Huang–Rhys factors, moved by 10% or more. Searching 26 crossings in all coordinates changed their barriers by about 20% of their mean, and lowered 5 by over 0.1 eV. In a small cell, VASP's HSE06 repeated 172 sums of the two relaxation energies to 0.3% of their mean in the wider gaps, and to 0.5% in the narrower. In one more it ended in another electronic state, and was 55% higher. A barrier that rests on an extended curve is rough. Searching 47 defects again, with three times the random moves, found a state that was over 0.1 eV lower at 5 of their 154 stable charges (3%), all in oxides.", "definitions": "Q is the mass-weighted distance along the straight line from the higher charge's minimum (x = 0) to the lower's (x = 1). A charge's relaxation energy is its energy at the other's structure above its own minimum. Its phonon energy is from the cell's curvature along Q about that minimum, and its Huang–Rhys factor counts the phonons in its relaxation. A barrier on the curves is the least classical energy at which the two states meet, with the carrier at its band's edge. Tunnelling or a crossing off the line can make a real activation energy far lower, and a repulsive centre's field adds to it. Marcus's is (released − λ)²/4λ, for the mean relaxation energy λ, where the two are within twofold. A capture is inverted if it releases more than the final charge's relaxation energy. Light's energies are vertical ones, between the level and that band's edge. They're given where they lie in the gap and both charges keep the carrier on the defect, and don't show that it glows. A width is at half height, for a Gaussian. It takes one vibration along the line for all those in the cell, and so is narrower than they would give wherever soft and stiff ones both take part. A cross-section is for direct capture by many phonons alone, into one final structure, and is the coefficient over √(3kT/m), with the density-of-states mass. It leaves out capture through excited or hydrogen-like states, other vibrations, Auger capture and light, so a real one can be far larger. The carrier is taken to be in its band, though many oxides trap holes by themselves. A host's atom between the sites, with an empty site beside it, has sometimes just swung aside by about 1 Å, with its bonds whole. A small v is a vacancy.", "notes_with_values_in_HSE06_unless_they_name_another_method": ["Some of these results are doubtful; see the notes after them."], "band_gap_eV": {"HSE06": 5.79, "DD-r²SCAN": 6.68, "HISS": 6.65, "r²SCAN": 5.0}, "level_above_valence_band_eV": {"HSE06": 2.87, "DD-r²SCAN": 3.15, "HISS": 3.12, "r²SCAN": 2.58}, "distance_between_the_minima_u½Å": {"HSE06": 0.64, "DD-r²SCAN": 0.62, "HISS": 0.65, "r²SCAN": 0.61}, "longest_move_of_an_atom_Å": {"HSE06": 0.07, "DD-r²SCAN": 0.1, "HISS": 0.07, "r²SCAN": 0.06}, "part_of_each_relaxation_energy_from_ions_beyond_the_cell_eV": 0.15, "states": [{"charge": 0, "net_spin_μB": 4, "structure_in_HSE06": "One Mn lies on a 4-fold site of B, with 4 N at 1.81 to 1.82 Å.", "relaxation_energy_eV": {"HSE06": 0.55, "DD-r²SCAN": 0.57, "HISS": 0.6, "r²SCAN": 0.5}, "phonon_energy_meV": {"HSE06": 91, "DD-r²SCAN": 96, "HISS": 95, "r²SCAN": 89}, "Huang_Rhys_factor": {"HSE06": 5.3, "DD-r²SCAN": 5.3, "HISS": 5.7, "r²SCAN": 4.9}}, {"charge": -1, "net_spin_μB": 5, "structure_in_HSE06": "One Mn lies on a 4-fold site of B, with 4 N at 1.85 to 1.86 Å.", "relaxation_energy_eV": {"HSE06": 0.59, "DD-r²SCAN": 0.6, "HISS": 0.65, "r²SCAN": 0.54}, "phonon_energy_meV": {"HSE06": 95, "DD-r²SCAN": 99, "HISS": 99, "r²SCAN": 94}, "Huang_Rhys_factor": {"HSE06": 5.5, "DD-r²SCAN": 5.5, "HISS": 6.0, "r²SCAN": 5.0}}], "electron_capture": {"reaction": "Mn_B(0) + e⁻ → Mn_B(-1)", "centre": "neutral", "energy_released_eV": {"HSE06": 2.92, "DD-r²SCAN": 3.53, "HISS": 3.54, "r²SCAN": 2.42}, "barrier_on_the_curves_eV": {"DD-r²SCAN": "over 2.5", "HISS": "over 2.5"}, "Marcus's_barrier_eV": {"HSE06": 2.44, "DD-r²SCAN": "over 2.5", "HISS": "over 2.5", "r²SCAN": 1.73}, "emitted_light_eV": {"HSE06": 2.33, "DD-r²SCAN": 2.93, "HISS": 2.89, "r²SCAN": 1.88}, "its_width_at_0_K_eV": {"HSE06": 0.61, "DD-r²SCAN": 0.63, "HISS": 0.64, "r²SCAN": 0.58}, "absorbed_light_that_frees_the_carrier_eV": {"HSE06": 3.47, "DD-r²SCAN": 4.1, "HISS": 4.14, "r²SCAN": 2.92}, "doubts_on_the_cross_section": "In HSE06 the capture releases over three times its relaxation energy, where one vibration gives far too little, and other routes usually take over. The coupling is that of one of several orbitals of nearly the same energy, so the carrier's own may differ.", "direct_multiphonon_cross_section_at_300_K_cm²": {"HSE06": 1.1e-23, "DD-r²SCAN": "under 1e-24", "HISS": "under 1e-24", "r²SCAN": 1.3e-21}, "in_HSE06": {"coupling_eV_per_u½Å": 0.049, "coupling_taken_at": "Mn_B(-1)", "Sommerfeld_factor_at_300_K": 1.0, "coefficient_at_300_K_cm³_per_s": 1.9e-16, "cross_section_cm²": {"150 K": 1.1e-23, "450 K": 1.9e-23}, "its_activation_energy_near_300_K_eV": 0.02}}, "hole_capture": {"reaction": "Mn_B(-1) + h⁺ → Mn_B(0)", "centre": "attractive", "energy_released_eV": {"HSE06": 2.87, "DD-r²SCAN": 3.15, "HISS": 3.12, "r²SCAN": 2.58}, "barrier_rests_on_an_extended_curve_in": "HSE06, DD-r²SCAN, HISS and r²SCAN", "barrier_on_the_curves_eV": {"HSE06": "over 2.5", "DD-r²SCAN": "over 2.5", "HISS": "over 2.5"}, "Marcus's_barrier_eV": {"HSE06": 2.34, "DD-r²SCAN": "over 2.5", "HISS": 2.48, "r²SCAN": 2.04}, "emitted_light_eV": {"HSE06": 2.32, "DD-r²SCAN": 2.58, "HISS": 2.51, "r²SCAN": 2.08}, "its_width_at_0_K_eV": {"HSE06": 0.57, "DD-r²SCAN": 0.58, "r²SCAN": 0.55}, "absorbed_light_that_frees_the_carrier_eV": {"HSE06": 3.46, "DD-r²SCAN": 3.75, "HISS": 3.76, "r²SCAN": 3.12}, "doubts_on_the_cross_section": "In HSE06 the capture releases over three times its relaxation energy, where one vibration gives far too little, and other routes usually take over. An attractive centre often captures much faster through its hydrogen-like states.", "direct_multiphonon_cross_section_at_300_K_cm²": {"HSE06": 4.3e-23, "DD-r²SCAN": 2.2e-24, "HISS": 1.7e-23, "r²SCAN": 5.2e-22}, "its_range_among_the_hybrids_in_decades": 1.3, "in_HSE06": {"coupling_eV_per_u½Å": 0.041, "coupling_taken_at": "Mn_B(0)", "Sommerfeld_factor_at_300_K": 16.0, "coefficient_at_300_K_cm³_per_s": 4.9e-16, "cross_section_cm²": {"150 K": 6.8e-23, "450 K": 5.4e-23}, "its_activation_energy_near_300_K_eV": 0.0}}, "agreement_between_methods": {"the_level_lies": {"in the gap's lower half": "HSE06, DD-r²SCAN and HISS", "in the gap's upper half": "r²SCAN"}, "the_lower_barrier_on_the_curves_is": {"the electron's": "HSE06 and r²SCAN", "neither, within 0.05 eV or both too high": "DD-r²SCAN and HISS"}, "the_electron's_capture_is": {"inverted": "HSE06, DD-r²SCAN, HISS and r²SCAN"}, "the_hole's_capture_is": {"inverted": "HSE06, DD-r²SCAN, HISS and r²SCAN"}, "range_of_λ_among_the_hybrids_as_percent_of_its_mean": 10}, "atoms_in_HSE06": {"orbital_that_takes_the_carrier": "By Löwdin's projections at x = 0.5 and one k-point, which can make like atoms differ, it has 49% on Mn1 (mostly d), 11% on N1 (mostly p), 9% on N2 (mostly p), 8% on N3 (mostly p) and 6% on N4 (mostly p), and 1% on the half of the atoms that is furthest from the defect.", "bonds_and_near_distances_that_change_most_Å_from_0_to_-1": ["N1–Mn1 1.807 → 1.855", "N2–Mn1 1.811 → 1.855", "N3–Mn1 1.811 → 1.855", "B2–N1 1.541 → 1.499", "B3–N1 1.541 → 1.499", "N2–B1 1.540 → 1.499"], "columns": "atom | place at x = 0, in Å from the defect's middle | move to x = 1, in Å | moments at x = 0 and 1, in μB | Bader charges likewise", "nearest_atoms": ["Mn1 | 0.00 0.00 0.00 | 0.00 0.00 0.00 | 3.34 4.01 | 1.54 1.32", "N1 | -1.01 1.06 -1.06 | -0.07 0.01 -0.01 | 0.06 0.11 | -2.08 -2.22", "N2 | 1.01 1.07 1.06 | 0.06 0.00 0.01 | 0.08 0.11 | -2.10 -2.22", "N3 | 1.01 -1.06 -1.07 | 0.06 -0.01 0.00 | 0.08 0.11 | -2.10 -2.22", "N4 | -1.02 -1.06 1.06 | -0.06 -0.01 0.01 | 0.09 0.10 | -2.12 -2.22", "B1 | 1.82 0.03 1.85 | 0.01 0.01 -0.01 | 0.02 0.03 | 2.23 2.24", "B2 | -1.83 0.02 -1.85 | -0.01 0.01 0.01 | 0.02 0.03 | 2.23 2.24", "B3 | -1.83 1.85 -0.02 | -0.01 -0.01 -0.01 | 0.02 0.03 | 2.23 2.24"]}, "curves_in_HSE06": {"columns": "x | Q in u½Å | the cell's energy in eV above its own minimum, of Mn_B(0) | of Mn_B(-1). Brackets mark a point that the curve leaves out, as one charge's electrons are changing their state there or before it, and a dash one that wasn't obtained.", "points": ["-2.56 | -1.63 | 2.599 | 5.383", "-1.88 | -1.20 | 1.399 | 3.541", "-1.23 | -0.78 | 0.599 | 2.136", "-0.59 | -0.38 | 0.140 | 1.098", "0.00 | 0.00 | 0.000 | 0.435", "0.25 | 0.16 | 0.025 | 0.245", "0.50 | 0.32 | 0.100 | 0.109", "0.75 | 0.48 | 0.225 | 0.027", "1.00 | 0.64 | 0.399 | 0.000", "1.56 | 1.00 | (0.842) | 0.141", "2.16 | 1.38 | – | 0.602", "2.77 | 1.77 | – | 1.402", "3.41 | 2.17 | – | 2.602"]}, "host_crystal": {"primitive_cell_Å": ["1.8049 -1.8049 0.0000", "-1.8049 0.0000 -1.8049", "1.8049 1.8049 0.0000"], "supercell_matrix": [[-3, 0, 3], [-3, 0, -3], [-3, -6, -3]], "nearest_image_Å": 10.8, "means_over_directions_in_r²SCAN": {"optical_permittivity": 4.46, "static_permittivity": 6.93, "mean_longitudinal_optical_phonon_meV": 161}, "masses_of_one_band_and_valley_in_HSE06": {"electron": {"density_of_states": 0.41, "harmonic_mean": 0.37}, "hole": {"density_of_states": 1.0, "harmonic_mean": 0.49}}}, "notes_on_the_results": {"notes_with_values_in_HSE06_unless_they_name_another_method": ["In HISS the carrier changes its orbital on the defect between the minima. The curves keep to one orbital, so barriers beyond that change are less sure."]}, "run_times": ["HSE06 relaxation and search for lower electronic states in our DFT code, 3 runs (216 atoms): 22 to 34 s each on one H100.", "HSE06 in our DFT code: both charges' relaxations, the points of both curves, and the searches for lower electronic states (216 atoms): 193 s on one H100.", "HSE06 relaxation of the perfect supercell, and band edges in the primitive cell, in our DFT code (216 atoms): 10 s on one H100.", "HSE06 electron–phonon couplings with the band edges in our DFT code (216 atoms): 120 s on one H100.", "DD-r²SCAN in our DFT code: both charges' relaxations, the points of both curves, and the searches for lower electronic states (216 atoms): 309 s on one H100.", "DD-r²SCAN relaxation of the perfect supercell, and band edges in the primitive cell, in our DFT code (216 atoms): 12 s on one H100.", "HISS in our DFT code: both charges' relaxations, the points of both curves, and the searches for lower electronic states (216 atoms): 310 s on one H100.", "HISS relaxation of the perfect supercell, and band edges in the primitive cell, in our DFT code (216 atoms): 22 s on one H100.", "r²SCAN in our DFT code: both charges' relaxations, the points of both curves, and the searches for lower electronic states (216 atoms): 920 s on 32 vCPUs (Intel Xeon 6975P-C).", "r²SCAN relaxation of the perfect supercell, and band edges in the primitive cell, in our DFT code (216 atoms): 12 s on 32 vCPUs (AMD EPYC 9755)."]}